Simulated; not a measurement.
{"formula": "AcO(OH)", "space_group": "P2_1", "property": "refractive index and optical absorption", "method": {"name": "r²SCAN by independent particles, moved to HSE06's gap, without excitons, local fields, phonons or spin–orbit coupling", "program": "dft", "known_error": "In our tests on 54 crystals with direct gaps over 1.2 eV, it missed the refractive index measured below the gap by 3% on average, while Abbe numbers were about a quarter too high, and absorption near the edge was often only half the measured."}, "notes": ["The remaining notes are on the crystal's structure and ground state.", "The gap in r²SCAN is typically 20 to 30% too narrow, by our tests."], "structure": {"cell": {"a": 4.465, "b": 4.096, "c": 6.643, "beta": 104.66}, "sites": [["Ac", "2a", 0.178, 0, 0.3028], ["O", "2a", 0.2538, 0.4987, 0.5252], ["O", "2a", 0.2783, 0.4809, 0.0477], ["H", "2a", 0.4543, 0.6075, 0.0309]], "relaxed_in": "r²SCAN", "starting_structure": "a guess, made by putting other elements into another crystal's structure, and relaxing or resizing it with learned potentials"}, "values": {"refractive_index_at_long_wavelengths": 1.84, "electronic_permittivity": 3.37, "refractive_index_at_589_nm": 1.86, "refractive_index_at_589_nm_by_polarisation": {"at 27° from c": 1.84, "along b": 1.87, "at 13° from a": 1.87}, "birefringence_at_long_wavelengths": 0.03, "birefringence_at_589_nm": 0.031, "abbe_number": 48, "onset_of_direct_absorption_at_1_per_μm_eV": 5.33, "onset_above_band_gap_eV": 0.33, "onset_of_direct_absorption_at_10_per_μm_eV": 6.46, "direct_absorption_at_589_nm_per_μm": 0, "efficiency_of_an_ideal_solar_cell_0.5_μm_thick_by_direct_absorption_percent": 0.0}, "ground_state": {"method": "r²SCAN", "program": "dft", "energy_above_hull_meV_per_atom": 0, "magnetic_order": "none"}, "notes_on_the_results": {"notes": ["Every transition is moved up by 0.96 eV, which makes the least direct gap 5.23 eV, as in HSE06. The band gap in HSE06 is 5.00 eV, and without phonons nothing is absorbed between the two.", "The transition across r²SCAN's least direct gap, at Γ, is allowed: its Kane energy 2|p|²/m is 1.15 eV, as a mean over polarisations.", "Some polarisation reaches 1 per μm at 5.24 eV, and at 5.86 eV all of them do, a spread of 0.62 eV. The first polarisation lies at 6° from a and the last perpendicular to the ab plane, 86° apart.", "Up to 12 eV, the mean ε₂, smoothed by 0.1 eV, has peaks of 2.5 at 7.6 eV, 4.6 at 9.1 eV and 4.6 at 10.3 eV.", "Spin–orbit coupling, which is left out, narrows the band gap by 0.07 eV, but hardly changes the least direct one.", "The onsets share the error of HSE06's gap. In our tests on crystals other than halides to which it gave 4 to 6 eV, HSE06 missed 14 measured band gaps by 0.4 eV on average, nearly always too narrow, and 28 edges of absorption by as much, either way."]}, "run_times": {"this_property": ["HSE06 single point with band energies (8 atoms, 48 k-points, bands at 4 k-points): 22 s on 16 vCPUs (Intel Xeon).", "r²SCAN single point with independent-particle optics, 2 runs (8 atoms, 160 k-points): 43 s (1 k-point for the optics, 39 empty bands) and 5.9 min (50 empty bands, k·p interpolation between the k-points) on 4 vCPUs (Intel Xeon).", "Together these used 32 vCPU-minutes."]}}